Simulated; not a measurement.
{"formula": "C10H8CoN2O6V2", "space_group": "P-1", "property": "band gap and magnetic moments under pressure", "method": {"name": "r²SCAN+rVV10, from cells of slightly less and more volume with the shape and atoms relaxed, at 0 K", "program": "dft", "known_error": "In our tests of r²SCAN on nine mostly stiff crystals without moments, the gap's dE/d ln V was on average 1.0 eV from the measured one and its dE/dP 7 meV per GPa, though a soft crystal's error per GPa can be many times that, and those tests say nothing of a magnet's slopes."}, "notes": ["The remaining notes are on the crystal's structure and ground state.", "Without a U, the gap in r²SCAN+rVV10 of a compound with moments on an open d shell can be several times too narrow.", "r²SCAN+rVV10 can choose the wrong magnetic order, or give one to a crystal that really has none."], "caution": "Some of these results are doubtful; see the notes after them.", "structure": {"cell": {"a": 8.015, "b": 8.467, "c": 9.915, "alpha": 87.03, "beta": 77.16, "gamma": 75.8}, "sites": [["N", "2i", 0.0154, 0.3492, 0.2532], ["N", "2i", 0.3378, 0.6626, 0.3621], ["H", "2i", 0.022, 0.1118, 0.2117], ["H", "2i", 0.028, 0.5865, 0.2751], ["H", "2i", 0.2266, 0.9024, 0.3224], ["H", "2i", 0.2513, 0.0913, 0.9944], ["H", "2i", 0.2563, 0.5883, 0.0632], ["H", "2i", 0.3074, 0.586, 0.83], ["H", "2i", 0.4437, 0.9141, 0.1017], ["H", "2i", 0.4672, 0.4249, 0.3856], ["Co", "2i", 0.1644, 0.6596, 0.5509], ["V", "2i", 0.2287, 0.2246, 0.5292], ["V", "2i", 0.3772, 0.9095, 0.7028], ["C", "2i", 0.0791, 0.2139, 0.1752], ["C", "2i", 0.0804, 0.479, 0.2104], ["C", "2i", 0.208, 0.2028, 0.0549], ["C", "2i", 0.2083, 0.4793, 0.0912], ["C", "2i", 0.2763, 0.3381, 0.011], ["C", "2i", 0.3319, 0.7972, 0.2836], ["C", "2i", 0.4082, 0.4748, 0.8021], ["C", "2i", 0.412, 0.3355, 0.8836], ["C", "2i", 0.4537, 0.803, 0.1614], ["C", "2i", 0.4663, 0.5301, 0.319], ["O", "2i", 0.0356, 0.1992, 0.5119], ["O", "2i", 0.2134, 0.423, 0.5452], ["O", "2i", 0.2697, 0.8004, 0.6331], ["O", "2i", 0.2834, 0.1224, 0.6799], ["O", "2i", 0.3582, 0.868, 0.8652], ["O", "2i", 0.3929, 0.1416, 0.3833]], "relaxed_in": "r²SCAN+rVV10", "starting_structure": "a measured one from the Crystallography Open Database"}, "values": {"gap_slope_with_pressure_meV_per_GPa": -28.6, "gap_slope_with_log_volume_eV": 0.58, "least_direct_gap_slope_with_log_volume_eV": 0.09, "log_moment_slope_with_log_volume": 0.01, "hydrostatic_bulk_modulus_GPa": 20.4}, "ground_state": {"method": "r²SCAN+rVV10", "program": "dft", "energy_above_hull_meV_per_atom": 177, "band_gap_eV": 1.48, "magnetic_order": "antiferromagnetic"}, "notes_on_the_results": {"notes": ["With 2% less and more volume (steps of 0.02 in ln V), and the shape and atoms relaxed, in the same magnetic order, the pressure changes by +0.45 and −0.37 GPa, which is a bulk modulus of 20.4 GPa. Each 1% of volume changes a by 0.31%, b by 0.39% and c by 0.53%, and the angles too.", "The r²SCAN+rVV10 gap changes by −13 meV when squeezed and by +10 meV when stretched, so dE/d ln V is 0.58 eV and dE/dP is −28.6 meV per GPa.", "The least direct gap changes by −3 meV when squeezed and by +1 meV when stretched, so its dE/d ln V is 0.09 eV and its dE/dP is −4.5 meV per GPa. The two sides differ, so that slope is rough.", "The integral of the spin density's size, which is 0.11 μB per atom, changes by −0.01% when squeezed and by +0.02% when stretched, so d ln m/d ln V is 0.01.", "A slope of under 1 eV in the volume is within the method's error, so even its sign is unsure."]}, "run_times": {"this_property": ["r²SCAN+rVV10 relaxation in a fixed cell, 11 runs (58 atoms, 75 k-points, spin-polarised): from 7.3 min (5 steps) to 17 min (10 steps) on 16 vCPUs (AMD EPYC), summing to 2.1 h.", "r²SCAN+rVV10 single point with band energies, 3 runs (58 atoms, 75 k-points, bands at 66 k-points, spin-polarised): 4.1 to 4.8 min each on 16 vCPUs (AMD EPYC), summing to 14 min.", "Together these used 37 vCPU-hours."]}}